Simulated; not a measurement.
{"formula": "C14H14O6", "space_group": "P-1", "property": "relaxed structure and formation energy", "method": {"name": "r²SCAN+rVV10", "program": "dft", "known_error": "On molecular and organic crystals with hydrogen in our tests, none with a Hubbard U, it put 14 formation energies 0.1 eV per atom below their measured enthalpies, and made volumes 5% too small, on average. Its competing phases and elements may have used any of our builds. Put on one zero, their energies agreed within 0.13 meV per atom in nine of ten, but about one magnetic run in fifty ended in another state."}, "notes": ["The hull is built from a list of measured and predicted phases of these elements, in the same method. Most of those were relaxed by a learned potential and then loosely by DFT, which in a few left the potential's cell as it was.", "The formation energy leaves out zero-point energy, which matters with so much hydrogen.", "The cohesive energy is relative to free atoms, and not to free molecules.", "An organic compound can lie far above the hull and still keep, since its bonds change only over high barriers.", "The groups are judged by their atoms' distances, and leave out bonds to metals.", "A label such as C1 counts that element's sites, in the structure's order.", "The formation energy is relative to graphite, H₂ molecules and O₂ molecules.", "Our list of phases has no other structure of this formula, so none was compared."], "caution": "Some of these results are doubtful; see the notes after them.", "structure": {"cell": {"a": 5.803, "b": 9.004, "c": 11.874, "alpha": 98.86, "beta": 97.14, "gamma": 94.97}, "sites": [["C", "2i", 0.0076, 0.2785, 0.4234], ["C", "2i", 0.0577, 0.317, 0.0587], ["C", "2i", 0.0745, 0.8837, 0.1057], ["C", "2i", 0.106, 0.8052, -0.0027], ["C", "2i", 0.1287, 0.1569, 0.847], ["C", "2i", 0.151, 0.5185, 0.2163], ["C", "2i", 0.2415, 0.01, 0.158], ["C", "2i", 0.2381, 0.9952, 0.3678], ["C", "2i", 0.2529, 0.3562, 0.009], ["C", "2i", 0.2457, 0.2443, 0.4733], ["C", "2i", 0.2892, 0.2739, 0.9037], ["C", "2i", 0.2923, 0.0723, 0.2717], ["C", "2i", 0.3202, 0.3188, 0.5961], ["C", "2i", 0.4306, 0.2209, 0.3025], ["H", "2i", 0.0388, 0.7733, 0.6666], ["H", "2i", 0.007, 0.4003, 0.4283], ["H", "2i", 0.0779, 0.5586, 0.2938], ["H", "2i", 0.1212, 0.7628, 0.5261], ["H", "2i", 0.1457, 0.6049, 0.161], ["H", "2i", 0.1611, 0.0914, 0.7673], ["H", "2i", 0.1899, 0.2835, 0.648], ["H", "2i", 0.307, 0.782, 0.8776], ["H", "2i", 0.3302, 0.4938, 0.2386], ["H", "2i", 0.3321, 0.0662, 0.0988], ["H", "2i", 0.3341, 0.4414, 0.6019], ["H", "2i", 0.3813, 0.4472, 0.0538], ["H", "2i", 0.4475, 0.3012, 0.8678], ["H", "2i", 0.4888, 0.2845, 0.6273], ["O", "2i", 0.006, 0.3844, 0.1611], ["O", "2i", 0.2059, 0.8594, 0.3624], ["O", "2i", 0.2498, 0.0845, 0.4712], ["O", "2i", 0.294, 0.8464, 0.9509], ["O", "2i", 0.4229, 0.2969, 0.4084], ["O", "2i", 0.448, 0.7199, 0.7585]], "relaxed_in": "r²SCAN+rVV10", "before_relaxation": {"source": "a measured one from the Crystallography Open Database", "space_group": "P-1", "cell": {"a": 5.964, "b": 9.123, "c": 12.065, "alpha": 99.67, "beta": 96.33, "gamma": 95.84}, "sites": [["C", "2i", 0.0211, 0.2763, 0.4232], ["C", "2i", 0.0575, 0.3148, 0.0547], ["C", "2i", 0.0738, 0.8854, 0.1069], ["C", "2i", 0.1046, 0.8058, 0.0013], ["C", "2i", 0.1261, 0.1528, 0.8469], ["C", "2i", 0.1446, 0.5174, 0.212], ["C", "2i", 0.2404, 0.0134, 0.1593], ["C", "2i", 0.2412, 0.9941, 0.3652], ["C", "2i", 0.2497, 0.3521, 0.0066], ["C", "2i", 0.251, 0.2426, 0.4716], ["C", "2i", 0.2847, 0.269, 0.9029], ["C", "2i", 0.2962, 0.0717, 0.2707], ["C", "2i", 0.3225, 0.3159, 0.5932], ["C", "2i", 0.4357, 0.2196, 0.3029], ["H", "2i", 0.0122, 0.7718, 0.6568], ["H", "2i", 0.0224, 0.3849, 0.4294], ["H", "2i", 0.0865, 0.5574, 0.2823], ["H", "2i", 0.0958, 0.7622, 0.5345], ["H", "2i", 0.1419, 0.5912, 0.1617], ["H", "2i", 0.1517, 0.0976, 0.7763], ["H", "2i", 0.2086, 0.2839, 0.6397], ["H", "2i", 0.299, 0.785, 0.8828], ["H", "2i", 0.3011, 0.4961, 0.2296], ["H", "2i", 0.3198, 0.0618, 0.1087], ["H", "2i", 0.3356, 0.425, 0.5993], ["H", "2i", 0.3581, 0.4339, 0.0438], ["H", "2i", 0.4193, 0.2931, 0.8708], ["H", "2i", 0.4698, 0.2867, 0.6197], ["O", "2i", 0.005, 0.3823, 0.157], ["O", "2i", 0.2077, 0.8604, 0.3586], ["O", "2i", 0.2509, 0.0836, 0.4679], ["O", "2i", 0.2927, 0.8453, 0.9548], ["O", "2i", 0.4271, 0.2947, 0.4087], ["O", "2i", 0.4432, 0.7225, 0.7559]]}}, "values": {"formation_energy_eV_per_atom": -0.358, "energy_above_hull_meV_per_atom": 226, "cohesive_energy_eV_per_atom": 5.0, "band_gap_eV": 1.71, "gap_is_direct": true, "least_direct_gap_eV": 1.71, "density_g_per_cm3": 1.53, "volume_Å3_per_atom": 8.89, "magnetic_order": "none", "covalent_groups_of_non_metals_per_formula_unit": {"C14H14O6": 1}, "dimensions_of_bonding": 0, "is_polar": false, "nearest_neighbours_Å": {"H–O": 0.98, "C–H": 1.08, "C–O": 1.21, "C–C": 1.37}, "neighbours": {"C1 and C13": "3 H at 1.09 Å and 1 C at 1.50 to 1.51 Å", "C2 and C4": "1 O at 1.33 to 1.35 Å and 2 C at 1.38 to 1.41 Å", "C3 and C12": "3 C at 1.37 to 1.48 Å", "C5, C7, C9 and C11": "1 H at 1.08 to 1.09 Å and 2 C at 1.37 to 1.43 Å (C–C–C 120 to 128°)", "C6": "3 H at 1.09 Å and 1 O at 1.43 Å", "C8 and C14": "2 O at 1.21 to 1.35 Å and 1 C at 1.47 to 1.48 Å", "C10": "2 O at 1.44 and 1.45 Å and 2 C at 1.50 and 1.51 Å", "H1, H2, H3, H4, H5, H6, H7, H9, H10, H11, H12, H13 and H14": "1 C at 1.08 to 1.09 Å", "H8": "1 O at 0.98 Å, facing 1 O at 1.76 Å (O–H···O 154°)", "O1, O3 and O5": "2 C at 1.34 to 1.45 Å (117 to 118° apart)", "O2 and O6": "1 C at 1.21 to 1.22 Å", "O4": "1 H at 0.98 Å and 1 C at 1.33 Å"}, "lowest_mixture_of_other_formulas": [{"formula": "H2O", "space_group": "R-3", "share_of_atoms": 0.529, "formation_energy_eV_per_atom": -1.067, "structure_is_from": "the Materials Project"}, {"formula": "C", "share_of_atoms": 0.397}, {"formula": "CH4", "space_group": "I-43m", "share_of_atoms": 0.073, "formation_energy_eV_per_atom": -0.258, "structure_is_from": "the Materials Project"}], "energy_above_that_mixture_meV_per_atom": 226}, "measured": ["Measured at 123 K: a = 5.964 Å, b = 9.123 Å, c = 12.065 Å, α = 99.67°, β = 96.33° and γ = 95.84° (Scott and Raston, Green Chemistry, 2000; COD 7204028). The relaxed volume is 5.3% smaller. In the measured cell, the relaxed fractional coordinates put every atom but H within 0.09 Å of its measured place, and every H within 0.20 Å. A measured place of H is often rough, above all where it was found with X-rays, which hardly see H and put it too near the atom that it is bonded to."], "notes_on_the_results": {"notes": ["DFT reaches this structure both by itself and after a learned potential has taken the relaxation's first steps. No distortion of lower symmetry was looked for, except any that an order of spins or orbitals brings, so the crystal may be unstable against one.", "Its volume ends 5% smaller than in the measured structure from which it began. The calculation leaves out thermal and zero-point expansion.", "The strongest bonds, judged by their lengths, form separate C₁₄H₁₄O₆ groups, and the shortest contact between those is H–O at 1.76 Å. Between atoms other than H it is O–O at 2.68 Å.", "No moments survive from a start with parallel spins.", "The band gap is direct, at Γ. The valence bands are as high at the zone-boundary point k = (0, 0, 0.5), to within 0.01 eV. Here k is in the reciprocal axes of the conventional cell.", "In our tests on crystals of molecules, so narrow a gap in r²SCAN+rVV10 was typically 25 to 40% narrower than HSE06's, which may itself be too narrow."]}, "run_times": {"relaxation_and_ground_state": ["The learned potential PET-MAD, first guess at the structure, which DFT may not use (68 atoms): 51 s on 4 vCPUs (AMD EPYC).", "r²SCAN+rVV10 single point, 2 runs (68 atoms, 16 k-points, spin-polarised): 11 s each on 16 vCPUs (AMD EPYC).", "r²SCAN+rVV10 relaxation, 4 runs (68 atoms): from 7 s (16 k-points, 2 steps) to 32 s (12 k-points, 14 steps) on 16 vCPUs, summing to 86 s.", "r²SCAN+rVV10 single point with band energies, 2 runs (68 atoms, 16 k-points): 14 s (bands at 29 k-points) and 27 s (bands at 86 k-points) on 16 vCPUs (AMD EPYC).", "Together these used 43 vCPU-minutes."]}}